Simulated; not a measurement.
{"formula": "La2Pd2Cu15", "space_group": "R-3m", "property": "relaxed structure and formation energy", "method": {"name": "r²SCAN", "program": "dft", "known_error": "On alloys and other crystals with few anions or none in our tests, it missed measured formation enthalpies by 0.05 eV per atom and volumes by 1.5% on average. Its competing phases and elements may have used any of our builds. Put on one zero, their energies agreed within 0.13 meV per atom in nine of ten, but about one magnetic run in fifty ended in another state."}, "notes": ["A learned potential took the relaxation's first steps, and DFT finished it. No distortion of lower symmetry was looked for, except any that an order of spins or orbitals brings, so the crystal may be unstable against one.", "The hull is built from a list of measured and predicted phases of these elements, in the same method. Most of those were relaxed by a learned potential and then loosely by DFT, which in a few left the potential's cell as it was.", "In our tests the cohesive energies of 22 transition metals missed by 0.4 eV per atom on average, and a compound carries its elements' errors in proportion.", "The states at the Fermi level are averaged over about 0.1 eV.", "A label such as Cu1 counts that element's sites, in the structure's order.", "The formation energy is relative to double hcp La, fcc Pd (ferromagnetic in r²SCAN, unlike the real metal; the moments lower that metal by about 10 meV per Pd atom) and fcc Cu.", "Our list of phases has no other structure of this formula, so none was compared."], "values": {"formation_energy_eV_per_atom": -0.165, "energy_above_hull_meV_per_atom": 38, "cohesive_energy_eV_per_atom": 4.09, "band_gap_eV": 0.0, "states_at_fermi_level_per_eV_per_atom": 0.31, "unenhanced_sommerfeld_coefficient_mJ_per_K2_per_mol_of_atoms": 0.73, "density_g_per_cm3": 8.81, "volume_Å3_per_atom": 14.32, "magnetic_order": "none", "dimensions_of_bonding": 3, "is_polar": false, "nearest_neighbours_Å": {"Cu–Cu": 2.45, "Pd–Pd": 2.62, "La–Pd": 2.9}, "neighbours": {"La": "1 Pd at 2.90 Å and 18 Cu at 3.11 to 3.31 Å", "Pd": "1 Pd at 2.62 Å, 12 Cu (3 at 2.63, 3 at 2.67 and 6 at 2.84 Å) and 1 La at 2.90 Å", "Cu1": "8 Cu (4 at 2.45 and 4 at 2.52 Å), 2 Pd at 2.63 Å and 2 La at 3.29 Å [icosahedron]", "Cu2": "8 Cu at 2.45 to 2.67 Å, 2 Pd at 2.84 Å and 2 La at 3.11 Å [distorted icosahedron]", "Cu3": "8 Cu (4 at 2.52, 2 at 2.57 and 2 at 2.67 Å), 1 Pd at 2.67 Å and 3 La (1 at 3.14, 1 at 3.21 and 1 at 3.31 Å) [distorted icosahedron]"}, "lowest_mixture_of_other_formulas": [{"formula": "LaCu13", "space_group": "Fm-3c", "share_of_atoms": 0.645, "formation_energy_eV_per_atom": -0.077, "structure_is_from": "the Materials Project"}, {"formula": "LaPd2Cu3", "space_group": "Cmmm", "share_of_atoms": 0.197, "formation_energy_eV_per_atom": -0.465, "structure_is_by_analogy": true}, {"formula": "La2Pd3Cu7", "space_group": "P2/m", "share_of_atoms": 0.158, "formation_energy_eV_per_atom": -0.393, "structure_is_from": "our own calculations"}], "energy_above_that_mixture_meV_per_atom": 38}, "structure": {"cell": {"a": 8.697, "c": 12.461}, "sites": [["La", "6c", 0, 0, 0.3377], ["Pd", "6c", 0, 0, 0.105], ["Cu", "9d", 0.5, 0, 0.5], ["Cu", "18f", 0.2898, 0, 0], ["Cu", "18h", 0.1663, 0.8337, 0.4892]], "relaxed_in": "r²SCAN", "before_relaxation": {"source": "a calculated one from the Alexandria database", "space_group": "R-3m", "cell": {"a": 8.768, "c": 12.646}, "sites": [["La", "6c", 0, 0, 0.3367], ["Pd", "6c", 0, 0, 0.105], ["Cu", "9d", 0.5, 0, 0.5], ["Cu", "18f", 0.291, 0, 0], ["Cu", "18h", 0.1655, 0.8345, 0.4879]]}}, "notes_on_the_results": {"notes": ["The relaxed crystal is itself among the listed phases, one from Alexandria.", "No lower state came from starting with parallel spins."]}, "run_times": {"relaxation_and_ground_state": ["The learned potential PET-MAD, first guess at the structure, which DFT may not use (19 atoms): 20 s on 4 vCPUs (AMD EPYC).", "r²SCAN single point, 4 runs (19 atoms): from 25 s (112 k-points, light settings) to 39 s (112 k-points, spin-polarised, light settings) on 4 vCPUs (Intel Xeon), summing to 2.2 min.", "r²SCAN single point (19 atoms, 400 k-points): 20 s on 16 vCPUs (Intel Xeon).", "r²SCAN relaxation (19 atoms, 175 k-points, 5 steps): 28 s on 16 vCPUs (Intel Xeon).", "r²SCAN single point with band energies (19 atoms, 175 k-points, bands at 98 k-points): 30 s on 16 vCPUs (Intel Xeon).", "Together these used 31 vCPU-minutes."]}}